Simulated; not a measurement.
{"formula": "SrAg2Si2", "space_group": "I4/mmm", "property": "pair of antisites", "of": {"defect": "Ag and Si on each other's sites", "charge": 0}, "method": {"name": "r²SCAN supercell, relaxed in a fixed cell", "program": "dft", "known_error": "It wasn't checked against measurement; in our tests larger cells changed it by up to 0.52 eV, and may change it by more where the two atoms aren't neighbours or leave their sites."}, "notes": ["Two nearby atoms of unlike elements, from among Ag, Si and Sr, were exchanged in a supercell of 50 atoms that repeats every 9.8 Å, and all atoms were relaxed in the fixed cell."], "values": {"energy_to_exchange_two_nearby_atoms_eV": 0.74}, "structure": {"cell": {"a": 4.386, "c": 10.506}, "sites": [["Sr", "2a", 0, 0, 0], ["Ag", "4d", 0, 0.5, 0.25], ["Si", "4e", 0, 0, 0.3891]], "relaxed_in": "r²SCAN", "starting_structure": "a measured one from the Crystallography Open Database"}, "ground_state": {"method": "r²SCAN", "program": "dft", "energy_above_hull_meV_per_atom": 9, "magnetic_order": "none"}, "notes_on_the_results": {"notes": ["The cheapest pair that stays exchanged is Ag–Si (2.64 Å), whose exchange takes 0.74 eV.", "The mean distance to the atoms that were nearest to each site goes from 2.64 to 2.52 Å with Si on Ag's site (3 Si and 1 Ag) and from 2.33 to 2.51 Å with Ag on Si's site (1 Si).", "A learned potential (PET-OMat) gave DFT its first guesses, and found no other low minimum by pushing the atoms around this pair, leaving aside any in which it goes back. Also relaxed: Ag–Sr (5.56 Å), 3.65 eV higher. Ag–Sr (3.42 Å) and Si–Sr (3.31 Å) don't count, since on relaxing one of the two atoms goes back to its own site. A further pair was relaxed only with that potential, which puts Si–Sr (4.09 Å) higher, though it can misrank them."]}, "run_times": {"this_property": ["The learned potential PET-OMat, relaxations of a supercell with an antisite pair, 2 runs (50 atoms): 37 s (3 defect positions) and 67 s (2 defect positions) on 16 vCPUs (AMD EPYC).", "r²SCAN relaxation in a fixed cell, 7 runs (50 atoms, 18 k-points): from 34 s (4 steps) to 2.3 min (16 steps) on 16 vCPUs (AMD EPYC), summing to 8.0 min.", "r²SCAN single point, 13 runs: from 24 s (5 atoms, 1,500 k-points) to 3.8 min (50 atoms, 150 k-points) on 16 vCPUs (AMD EPYC), summing to 19 min.", "r²SCAN single point (5 atoms, 180 k-points): 11 s on 4 vCPUs (AMD EPYC).", "Together these used 7.7 vCPU-hours.", "Its runs, timed or not, include those on the perfect crystal."]}}